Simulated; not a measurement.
{"formula": "LiPb2OsO6", "space_group": "I4/m", "property": "magnetic ground state among collinear orders", "method": {"name": "r²SCAN", "program": "dft", "known_error": "On oxides and halides that come out as metals without a U in our tests, it told rightly whether a magnet has a net moment or is an antiferromagnet in 25 of 44, and gave moments to 32 of 38 that have no magnetic order. Its competing phases and elements may have used any of our builds. Put on one zero, their energies agreed within 0.13 meV per atom in nine of ten, but about one magnetic run in fifty ended in another state."}, "notes": ["The moments are spins alone, and a site's is that within a sphere whose radius is about 0.4 of its atom's shortest bond. That holds only a third to three quarters of a 4d or 5d ion's spin.", "The values with spin–orbit coupling rest on a further run, with no atom moved and the spins started along c. All the others leave it out.", "Without a U, r²SCAN can turn an insulating oxide or halide with moments into a metal.", "The magnetic orders were compared without spin–orbit coupling, which is strong on Os, and can change which is lowest.", "r²SCAN can give a metal moments that are too large, or that the real one lacks, and can choose the wrong order."], "caution": "Some of these results are doubtful; see the notes after them.", "values": {"magnetic_order": "antiferromagnetic", "kind_of_order_is_decided_in_this_method": true, "net_moment_μB_per_formula_unit": 0.0, "site_moments_μB": {"Os": [0.33, -0.33]}, "with_spin_orbit": {"sizes_of_spin_moments_μB": {"Os": 0.32}}, "without_it_on_the_same_k_points": {"sizes_of_spin_moments_μB": {"Os": 0.35}}, "list_of_orders": [{"order": "the ground state's order (spins opposed in none of the Os–Os pairs at 5.48 Å and all at 5.66 Å)", "energy_meV_per_magnetic_atom": -14.8}, {"order": "parallel spins", "energy_meV_per_magnetic_atom": 0}, {"order": "spins opposed in half of the Os–Os pairs at 5.48 Å and half at 5.66 Å", "energy_meV_per_magnetic_atom": 5.4}, {"order": "no moments", "energy_meV_per_magnetic_atom": 13.2}]}, "structure": {"cell": {"a": 5.477, "c": 8.259}, "sites": [["Li", "2a", 0, 0, 0], ["Pb", "4d", 0, 0.5, 0.25], ["Os", "2b", 0, 0, 0.5], ["O", "4e", 0, 0, 0.2686], ["O", "8h", 0.2081, 0.3213, 0]], "relaxed_in": "r²SCAN", "starting_structure": "a calculated one, made by putting other elements into a structure from the Materials Project or the Crystallography Open Database and relaxing it with the learned potential PET-OMat"}, "ground_state": {"method": "r²SCAN", "program": "dft", "energy_above_hull_meV_per_atom": 0}, "notes_on_the_results": {"notes": ["By their coarse meshes of k-points, the list's energies can be several meV off.", "Spins are parallel out to 5.48 Å, and opposed in all of the Os–Os pairs at 5.66 Å and in none at 7.75 Å. The spins form alternating (001) layers, 4.1 Å apart.", "This is the lowest state found from seven collinear starts. The list's distances and energies, per Os, are from rougher runs with fewer k-points, on the structure relaxed from parallel spins. With the two compared states relaxed and with the full k-points, this state lies 11.3 meV per Os below parallel spins."]}}